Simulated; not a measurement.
{"formula": "TeO2", "space_group": "P4_12_12", "property": "point defect", "of": {"defect": "O vacancy"}, "method": {"name": "DD-RSH-CAM supercell at one k-point, with the atoms relaxed from where r²SCAN left them after a search in PBEsol, and corrected for its size, with r²SCAN's changes of energy in a larger supercell of 96 atoms", "program": "VASP 6.6.1, with our DFT code for the band gap and the permittivities, and pydefect 0.10.1 for the correction", "known_error": "Seven anion vacancies' levels were 0.2 eV from measured ones on average; those tests had no larger supercell and no relaxation in the hybrid."}, "notes": ["Only the nearest neighbours are listed, so longer bonds may be left out.", "In our tests on nine oxides of Zn, Cd or main-group metals, DD-RSH-CAM's gap was always wider than the measured one, by 0.7 eV on average. So this gap may be too wide, and levels may lie nearer one edge or both than is given.", "The remaining notes are on the crystal's structure and ground state.", "The gap in r²SCAN is typically 20 to 30% too narrow, by our tests."], "caution": "Some of these results are doubtful; see the notes after them.", "values": {"host_band_gap_eV": 4.94, "stable_charges": [2, 0], "further_charges_may_be_stable": true, "transition_levels": [{"charges": "+2/0", "above_valence_band_eV": 2.27, "below_conduction_band_eV": 2.67}]}, "structure": {"cell": {"a": 4.845, "c": 7.704}, "sites": [["Te", "4a", 0.0299, 0.0299, 0], ["O", "8b", 0.1389, 0.262, 0.184]], "relaxed_in": "r²SCAN", "starting_structure": "a calculated one from the Materials Project"}, "ground_state": {"method": "r²SCAN", "program": "our DFT code", "energy_above_hull_meV_per_atom": 0, "magnetic_order": "none"}, "notes_on_the_results": {"notes": ["Charges from +2 to −4 were calculated, in a supercell of 48 atoms whose images lie 9.7 Å apart. There, at one mean-value k-point, away from Γ, VASP relaxed 27 defect structures with PBEsol, and then, with r²SCAN, the best at each charge that the defect held. A relaxation stops, often at its first step in the second functional, once it is predicted to gain under 4 meV more in the first or 8 meV in the second, and that gain is counted. One that runs out of steps may have up to 50 meV left. The size correction (after Kumagai and Oba) uses a static permittivity of 20 to 24 by axis. Each of two sites of O had its own search through the charges. The numbers here are for the site O, on which the defect costs least in r²SCAN, to within 0.1 eV, in mid-gap.", "VASP then relaxed the perfect cell and seven of the defect's structures in DD-RSH-CAM, on the same lattice. The perfect cell's atoms moved by up to 0.05 Å, which gained 0.69 eV, and the defect's structures were given the same moves beforehand. The valence-band top is the perfect cell's highest level, moved by r²SCAN's step from its k-point to the true top. The gap of 4.94 eV is DD-RSH-CAM's by our DFT code on r²SCAN's structure, plus the 0.03 eV by which relaxing widened it at the cell's k-point. These values leave out spin–orbit coupling, which narrows the ground state's gap by 0.09 eV. DD-RSH-CAM's share of exact exchange falls from 100% at short range to 20% at long range, which is the inverse of the crystal's electronic permittivity, and is half way between at 0.4 Å.", "The study in r²SCAN has these doubts. A charge more negative than −2 would be unusual for this defect, and isn't counted. Whether a charge more negative than 0 is stable isn't known, since that turns on an energy that this method can't give. The hybrid started only from its structures, so a level beside a charge of −4 isn't settled here either.", "With r²SCAN, VASP also relaxed the states that are stable or nearly so in a larger supercell, of 96 atoms whose images lie 12.4 Å apart, and corrected them likewise. That changed their energies by +0.05 eV at +2, +0.07 eV at +1, +0.08 eV at 0, +0.11 eV at −1, +0.19 eV at −2, +0.14 eV at −3 and +0.06 eV at −4. DD-RSH-CAM wasn't run in that cell, and its energies at those charges are given the same changes.", "As the Fermi level rises through the gap, the defect's charge seems to go from +2 to 0, then −4. (+2/0) lies 2.27 eV above the valence-band top and 2.67 eV below the conduction-band bottom. It takes more than one electron at once, but there the charge +1 lies 0.08 eV higher, so near that a negative U isn't shown. (0/−4) isn't settled, and came out 3.49 eV above the valence-band top and 1.44 eV below the conduction-band bottom. It takes more than one electron at once (negative U), and there the charge −1 lies 0.42 eV higher, −2 lies 0.16 eV higher and −3 lies 0.52 eV higher.", "Counting from the valence-band top, the study from r²SCAN's energies, in HSE06's gap of 4.2 eV, has (+2/0) at 1.87 eV; (0/−4) at 3.06 eV. That puts (+2/0) 2.28 eV and (0/−4) 1.09 eV below HSE06's conduction-band bottom. Not all of that study's levels are settled.", "At a charge of +2, its 2 nearest Te (at first 1.85 to 2.10 Å away) move by 0.2 to 0.7 Å outwards. At a charge of 0, its 2 nearest Te (at first 1.85 to 2.10 Å away) move by up to 0.1 Å outwards and 0.2 Å inwards. At a charge of −4, one Te atom nearby moves 1.5 Å towards the site, and then has 1 O at 2.35 Å and 1 Te at 2.70 Å.", "At a charge of −2 it can rearrange, but the best such structure that was found misses being stable by 0.16 eV where it comes nearest: one Te atom nearby moves 1.1 Å towards the site, and then has 2 O at 1.93 to 2.05 Å.", "The defect's own relaxation in DD-RSH-CAM gained 0.10 eV at +2, 0.02 eV at +1, 0.03 eV at 0, 0.03 eV at −1, 0.06 eV at −2, 0.06 eV at −3 and 0.10 eV at −4.", "The following capture's numbers are only for information, and aren't settled, since one of its two states isn't counted as stable. At a charge of +2 the defect can capture an electron from the conduction-band bottom, which frees 2.58 eV. The atoms then move, by 9.6 amu^½ Å in mass-weighted distance, and give 1.69 eV to phonons, so the emission peaks at 0.89 eV. Of that relaxation, 0.18 eV is the correction for the cell's size, mostly for the ions' polarisation beyond it. The motion and its forces are only those within the cell. By the forces that set off that motion, the phonons' mean energy is 31 meV, and so the Huang–Rhys factor is 55. That makes the band 0.54 eV wide at half its height in the cold, and 0.73 eV at 300 K. The two states' parabolas cross 0.12 eV up, which is the classical barrier to capture without light. Any error in DD-RSH-CAM's gap passes into these energies. This capture is at the level (+2/+1), 2.35 eV above the valence-band top and 2.58 eV below the conduction-band bottom. That isn't among the levels above, since the state at a charge of +1 misses being stable by 0.08 eV where it comes nearest. In that state, with one unpaired electron and 68% of the atoms' spin on one Te, its 2 nearest Te (at first 1.85 to 2.10 Å away) move by up to 0.2 Å outwards and 0.1 Å inwards.", "At a charge of −4 the defect has more electrons than its kind usually holds. The extra electrons may be trapped on the host's atoms beside it, and no run shows whether they would be lower if trapped far away.", "The levels on the other site are only for information, and are from r²SCAN's energies in the first supercell, counted from HSE06's valence-band top. On O it costs 0.05 eV less in mid-gap, and has (+2/0) at 1.84 eV. Another site is within 0.1 eV of the cheapest somewhere in the gap, and its acceptor level may differ from the reported site's by over 0.25 eV, so the real crystal may have both sites' levels.", "Another form of this crystal is 1 meV per atom lower, so this one may be unstable to a distortion that this supercell can't hold.", "The remaining notes are on the crystal's structure and ground state.", "The crystal's relaxation began in space group P2_12_12_1 with 12 atoms in the primitive cell, and ended within 0.03 Å of the higher symmetry of space group P4_12_12."]}, "run_times": {"this_property": ["Our DFT code, r²SCAN DFPT permittivity and Born charges with their ground state (12 atoms, 75 k-points, further k-points of its own for the field's response): 7 s on 16 vCPUs (AMD EPYC).", "Our DFT code, RPA@r²SCAN dielectric matrix at one q-point with its ground state (12 atoms, 4 k-points, 754 empty bands, 150 eV screening cutoff): 18 s on 16 vCPUs (AMD EPYC).", "Our DFT code, DD-RSH-CAM single point (12 atoms, 32 k-points): 24 s on 16 vCPUs (AMD EPYC).", "Our DFT code, DD-RSH-CAM's screened stand-in single point with band energies (12 atoms, 32 k-points, bands at 3 k-points): 47 s on 16 vCPUs (AMD EPYC).", "Our DFT code, r²SCAN single point, 2 runs (12 atoms): 14 s (75 k-points) and 18 s (216 k-points) on 4 vCPUs (AMD EPYC).", "Our DFT code, HSE06 single point with band energies (12 atoms, 32 k-points, bands at 3 k-points): 34 s on 16 vCPUs (AMD EPYC).", "Our DFT code, r²SCAN single point with band energies (12 atoms, 96 k-points, bands at 4 k-points): 7 s on 4 vCPUs (AMD EPYC).", "Our DFT code, r²SCAN DFPT Γ-point phonons, permittivity and Born charges with their ground state (12 atoms, 75 k-points, further k-points of its own for the field's response): 28 s on 16 vCPUs (AMD EPYC).", "pydefect, finite-size charge corrections, 42 runs: 1 to 4 s each on 4 vCPUs (AMD EPYC), summing to 92 s.", "Its runs, timed or not, include those on the perfect crystal, and the semilocal search for the defect's structures."]}}